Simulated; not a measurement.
{"formula": "Mg2TiSnO6", "space_group": "R3", "property": "relaxed structure and formation energy", "method": {"name": "r²SCAN", "program": "dft", "known_error": "On oxides and halides in our tests, it missed measured formation enthalpies by 0.07 eV per atom and volumes by 1% on average. Its competing phases and elements may have used any of our builds. Put on one zero, their energies agreed within 0.13 meV per atom in nine of ten, but about one magnetic run in fifty ended in another state."}, "notes": ["A learned potential took the relaxation's first steps, and DFT finished it. No distortion of lower symmetry was looked for, except any that an order of spins or orbitals brings, so the crystal may be unstable against one.", "The values with spin–orbit coupling rest on a further run, with no atom moved. All the others leave it out.", "The hull is built from a list of measured and predicted phases of these elements, in the same method. Most of those were relaxed by a learned potential and then loosely by DFT, which in a few left the potential's cell as it was.", "In our tests the cohesive energies of 22 transition metals missed by 0.4 eV per atom on average, and a compound carries its elements' errors in proportion.", "A label such as Mg1 counts that element's sites, in the structure's order.", "Our list of phases has no other structure of this formula, so none was compared.", "In a wide-gap oxide of Ti, V, Nb, Ta, Mo or W, the gap in r²SCAN is typically 0 to 15% below the measured edge of absorption, by our tests."], "structure": {"cell": {"a": 5.155, "c": 13.848}, "sites": [["Mg", "3a", 0, 0, 0], ["Mg", "3a", 0, 0, 0.4967], ["Ti", "3a", 0, 0, 0.209], ["Sn", "3a", 0, 0, 0.7086], ["O", "9b", 0.0378, 0.3447, 0.2716], ["O", "9b", 0.042, 0.6754, 0.7741]], "relaxed_in": "r²SCAN", "before_relaxation": {"source": "a calculated one from the Alexandria database", "space_group": "R3", "cell": {"a": 5.213, "c": 14.022}, "sites": [["Mg", "3a", 0, 0, 0], ["Mg", "3a", 0, 0, 0.4963], ["Ti", "3a", 0, 0, 0.2095], ["Sn", "3a", 0, 0, 0.709], ["O", "9b", 0.0374, 0.3438, 0.2711], ["O", "9b", 0.0423, 0.6743, 0.7737]]}}, "values": {"formation_energy_eV_per_atom": -2.749, "energy_above_hull_meV_per_atom": 30, "cohesive_energy_eV_per_atom": 5.59, "band_gap_eV": 3.7, "gap_is_direct": false, "least_direct_gap_eV": 3.8, "density_g_per_cm3": 4.86, "volume_Å3_per_atom": 10.62, "magnetic_order": "none", "formation_energy_with_spin_orbit_eV_per_atom": -2.747, "band_gap_with_spin_orbit_eV": 3.69, "least_direct_gap_with_spin_orbit_eV": 3.8, "dimensions_of_bonding": 3, "is_polar": true, "nearest_neighbours_Å": {"Ti–O": 1.9, "Mg–O": 2.01, "Sn–O": 2.01}, "neighbours": {"Mg1": "6 O (3 at 2.07 and 3 at 2.13 Å) [MgO₆ octahedron, angles 77 to 104°]", "Mg2": "6 O (3 at 2.01 and 3 at 2.19 Å) [MgO₆ octahedron, angles 78 to 106°]", "Ti": "6 O (3 at 1.90 and 3 at 2.07 Å) [TiO₆ octahedron, angles 79 to 101°]", "Sn": "6 O (3 at 2.01 and 3 at 2.15 Å) [SnO₆ octahedron, angles 80 to 101°]", "O1": "1 Ti at 1.90 Å, 2 Mg at 2.07 and 2.19 Å and 1 Sn at 2.15 Å", "O2": "1 Sn at 2.01 Å, 2 Mg at 2.01 and 2.13 Å and 1 Ti at 2.07 Å"}, "shortest_distances_of_other_pairs_Å": {"Mg–Ti": 2.89, "Mg–Sn": 2.93, "Mg–Mg": 3.74, "Ti–Sn": 3.76}, "lowest_mixture_of_other_formulas": [{"formula": "MgTiO3", "space_group": "R-3", "share_of_atoms": 0.5, "formation_energy_eV_per_atom": -3.241, "structure_is_from": "the Materials Project"}, {"formula": "Mg2SnO4", "space_group": "P4_122", "share_of_atoms": 0.35, "formation_energy_eV_per_atom": -2.511, "structure_is_from": "Alexandria"}, {"formula": "SnO2", "space_group": "P4_2/mnm", "share_of_atoms": 0.15, "formation_energy_eV_per_atom": -1.869, "structure_is_from": "the Materials Project"}], "energy_above_that_mixture_meV_per_atom": 30}, "notes_on_the_results": {"notes": ["Through its 6 O, Mg1 shares a face with 1 Ti, edges with 3 Sn, and corners with 6 Mg (Mg–O–Mg 126 to 129°) and 3 Ti. Through its 6 O, Mg2 shares a face with 1 Sn, edges with 3 Ti, and corners with 6 Mg (Mg–O–Mg 126 to 129°) and 3 Sn. Through its 6 O, Ti shares a face with 1 Mg, edges with 3 Mg, and corners with 3 Mg and 6 Sn. Through its 6 O, Sn shares a face with 1 Mg, edges with 3 Mg, and corners with 3 Mg and 6 Ti.", "The formation energy is relative to hcp Mg, ω-Ti (lower in r²SCAN than its usual form), grey Sn and O₂ molecules.", "No moments survive from a start with parallel spins.", "The band gap is indirect, from a point near k = (0, 0, 1.14) to the zone-boundary point k = (0, 0.5, 1). The least direct gap lies at the zone-boundary point k = (0, 0.5, 1). Here k is in the reciprocal axes of the conventional cell."]}, "run_times": {"relaxation_and_ground_state": ["The learned potential PET-MAD, first guess at the structure, which DFT may not use (10 atoms): 13 s on 4 vCPUs (Intel Xeon).", "r²SCAN single point, 3 runs (10 atoms): from 7 s (4×4×4 k-mesh) to 14 s (7×7×7 k-mesh) on 4 vCPUs (AMD EPYC), summing to 33 s.", "r²SCAN relaxation (10 atoms, 98 k-points, 5 steps): 14 s on 4 vCPUs (AMD EPYC).", "r²SCAN single point with band energies, 2 runs (10 atoms, 98 k-points): 9 s (bands at 29 k-points) and 17 s (bands at 92 k-points) on 4 vCPUs (AMD EPYC).", "r²SCAN+SOC single point with band energies (10 atoms, 4×4×4 k-mesh, bands at 11 k-points): 15 s on 4 vCPUs (AMD EPYC).", "Together these used 6.7 vCPU-minutes."]}}